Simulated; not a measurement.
{"step": "cyclo[CCCH2CH2CCCH2CH]* + O* → cyclo[CCCH2CHCCCHCH2]* + OH*", "face": "Ir(211)", "about": "Part of a network of reactions for the thermal atomic layer deposition of Ir on itself. The slab was cut from the crystal at rev-vdW-DF2's lattice (a = 3.859 Å), and is 8.5 Å thick, with its lowest 50% of atoms held. It has (111) terraces three atoms wide, between (100) steps. In rev-vdW-DF2's tests of this slab with Cl, CO and an adatom, a finer k-mesh than the energies' moved an energy of adsorption by up to 0.008 eV (0.4%), a wider cell (where the site was the same) by 0.009 eV (0.5%), and more held layers by 0.02 eV (1.2%), where the percentages are of those energies' mean size.", "method": "Plane-wave PAW DFT in our DFT code. rev-vdW-DF2 made the structures and vibrations, from starts that learned potentials proposed, and r²SCAN+rVV10, optB88-vdW and RPBE are single points on those structures. optB88-vdW is close kin to rev-vdW-DF2, so their agreement shows little, and RPBE has no dispersion, so it binds large fragments too weakly. A star marks what is adsorbed. Each fragment is alone in its cell on a clean face, where a film that grows is crowded and rough. Energies are electronic, with no zero-point energy unless they say so. The slab is Ir72, with its lowest 36 atoms held, in a cell of 1.09 nm² by 25 Å, with a dipole correction. Its k-mesh is 2×2 shifted for structures and 3×3 shifted for energies, which are extrapolated from a Gaussian smearing of 0.2 eV. Each energy had a search for lower electronic states. rev-vdW-DF2's also tested for a magnet, and the other methods have spin only where it found one. Wavenumbers are with the slab held still, so by the reduced mass the stretch of a bond to one of its atoms is too low, by up to about half where that atom is much the lighter. Reactants and products are each at their lowest found, and apart, from runs that aren't among those timed here. Atoms count as bonded within 1.22 times the sum of their covalent radii plus 0.1 Å, and hollows of different stacking aren't told apart.", "search": "The learned potential PET-MAD began 18 scans and 40 guesses with the bonds half made, and refined the lowest, which it also tried at 24 other places. Another learned potential climbed from 32 copies of the lowest tops. DFT tried 2 of the lowest paths, and a lower one may exist. Moves between sites and conformers are taken to be faster than the step. One calculator jumped between all these structures, which is the likely cause of any warning on its trajectory's energy.", "known_errors": ["Against 15 barriers of small molecules on Ru, Rh, Ir and NiAl, derived from measurements (three are those of functionals that match molecular beams, one of them RPBE), the mean absolute error was 0.41 eV (46% of the mean size) in rev-vdW-DF2, 0.50 (55%) in r²SCAN+rVV10, 0.35 (39%) in optB88-vdW and 0.16 (18%) in RPBE. On average rev-vdW-DF2 put the 7 from the gas 0.56 eV (77%) too low, the 5 splittings on the surface 0.29 eV (31%) too low and the 3 recombinations 0.28 eV (22%) too high. In rev-vdW-DF2, 29 differences between them of over 0.2 eV (0.87 on average) were 58% off, and 86% had the right sign. So rev-vdW-DF2 missed our pass mark (0.2 eV and 25%, with differences under 50% off and 85% right in sign). RPBE met it. Trends between faces are barely tested. No measured case had a halogen, a precursor or a large ligand, or was on Mo or a silicide.", "A random 162 steps were searched again on PET-MAD alone, about three times as hard and from another seed. In rev-vdW-DF2 its top was over 0.1 eV lower (about 14% of a typical barrier) in 24, and that much higher in 11. Only 10 of the lower ones were converged saddles that lead to the products, and those were at most 0.5 eV lower.", "As a test of the program alone, VASP made r²SCAN+rVV10 single points on the same structures for 1099 steps of smaller fragments without spin. Its barriers differed from our DFT code's by a mean 0.004 eV (0.6% of their mean size), and by at most 0.03."], "outcome": "The top is a saddle that was converged on DFT's forces, with a negative curvature along its mode. DFT relaxations from its two sides gave the structures before and after it. Those could stop at 0.05 eV/Å, so either may be a shelf and no true minimum.", "top_above_the_reactants_eV": {"rev-vdW-DF2": 1.67, "r²SCAN+rVV10": 1.76, "optB88-vdW": 1.74, "RPBE": 1.82, "range": "0.15 eV, 9% of their mean size (0.09 eV without RPBE)"}, "reaction_energy_eV": {"rev-vdW-DF2": 0.05, "r²SCAN+rVV10": 0.03, "optB88-vdW": 0.13, "RPBE": 0.18, "range": "0.15 eV, of values near zero (0.10 eV without RPBE)", "signs": "too near zero to tell"}, "rates": {"about": "By transition-state theory, at kT/h over the highest in free energy of the top and the two sides, with no tunnelling, diffusion or count of equivalent paths. Where two fragments meet, a constant is per site, and is to be multiplied by both coverages. The adsorbate's atoms vibrate harmonically on a rigid slab, with imaginary modes and those under 50 cm⁻¹ raised to that, which understates the entropy of what is loosely bound.", "°C": [200, 300, 400], "forward": {"rev-vdW-DF2_zero_point_change_to_the_top_eV": -0.18, "rev-vdW-DF2_prefactor_over_the_top_at_300_°C_per_s": "6.3e+12", "log10_rate_constant_per_s": {"rev-vdW-DF2": [-3.1, -0.2, 1.8], "r²SCAN+rVV10": [-4.1, -1.1, 1.1], "optB88-vdW": [-3.9, -0.9, 1.2], "RPBE": [-4.6, -1.5, 0.6], "range": [1.5, 1.3, 1.2], "range_without_RPBE": [1.0, 0.9, 0.7]}}, "backward": {"rev-vdW-DF2_zero_point_change_to_the_top_eV": -0.16, "rev-vdW-DF2_prefactor_over_the_top_at_300_°C_per_s": "7.6e+12", "log10_rate_constant_per_s": {"rev-vdW-DF2": [-2.7, 0.1, 2.0], "r²SCAN+rVV10": [-3.9, -1.0, 1.1], "optB88-vdW": [-2.7, 0.0, 2.0], "RPBE": [-2.9, -0.1, 1.8], "range": [1.2, 1.1, 0.9], "range_without_RPBE": [1.2, 1.1, 0.9]}}}, "in_rev-vdW-DF2": {"apart": {"cyclo[CCCH2CH2CCCH2CH]*": "C to 2 Ir (×4); C to 1 Ir", "O*": "O to 2 Ir", "cyclo[CCCH2CHCCCHCH2]*": "C to 2 Ir (×4); C to 1 Ir (×2)", "OH*": "O to 2 Ir"}, "along_the_path": {"before": {"eV_against_the_top_on_the_structures_mesh": -1.53, "parting_C3–H4_Å": 1.1, "forming_H4–O16_Å": 2.71, "bonded": "C to 2 Ir (×4); C to 1 Ir; O to 2 Ir"}, "top": {"eV_against_the_top_on_the_structures_mesh": 0.0, "parting_C3–H4_Å": 1.54, "forming_H4–O16_Å": 1.2, "bonded": "C to 2 Ir (×4); C to 1 Ir; O to 2 Ir"}, "after": {"eV_against_the_top_on_the_structures_mesh": -1.41, "parting_C3–H4_Å": 2.84, "forming_H4–O16_Å": 0.98, "bonded": "C to 2 Ir (×4); C to 1 Ir (×2); O to 2 Ir"}}, "at_the_top": {"bonds_to_the_slab_Å": {"C1–Ir(s)": [2.05, 2.27], "C2–Ir(s)": [2.1, 2.2], "C9–Ir(s)": [2.11, 2.15], "C10–Ir(s)": [2.12, 2.13], "C14–Ir(s)": [2.19], "O16–Ir(s)": [2.0, 2.08]}, "own_bonds_Å": {"C1–C2": 1.42, "C2–C3": 1.45, "C3–C6": 1.56, "C6–C9": 1.53, "C9–C10": 1.48, "C10–C11": 1.53, "C1–C14": 1.47, "C11–C14": 1.54, "H4–O16": 1.2}, "bader_charge_e": -1.24, "bader_charges_e": {"C1": -0.2, "C2": -0.22, "C3": -0.15, "C6": 0.05, "C9": -0.2, "C10": -0.21, "C11": 0.04, "C14": -0.07, "O16": -0.87}, "work_function_eV": {"clean": 5.53, "with_it": 4.89}, "d_band_centre_of_the_bonded_atoms_when_clean_eV": -2.06, "largest_move_of_a_slab_atom_Å": 0.15, "wavenumbers_cm-1": "1534i 142 177 225 266 282 295 306 346 366 394 410 426 439 505 534 571 624 678 689 775 806 817 835 893 907 942 982 1027 1086 1109 1169 1177 1192 1217 1231 1269 1293 1348 1377 1392 1412 2881 2891 2929 2938 2953 2994", "structure_Å": "C1 0.00 0.00 1.21; C2 1.01 -1.00 1.26; C3 1.25 -2.22 2.02; H4 2.78 -2.13 1.82; H5 1.41 -2.00 3.09; C6 0.34 -3.47 1.85; H7 0.97 -4.37 1.77; H8 -0.23 -3.59 2.80; C9 -0.68 -3.49 0.72; C10 -1.83 -2.56 0.69; C11 -2.05 -1.49 1.75; H12 -1.65 -1.83 2.72; H13 -3.13 -1.34 1.88; C14 -1.45 -0.10 1.43; H15 -1.85 0.67 2.09; O16 3.72 -1.43 1.60; Ir(s) 0.43 -1.04 -0.76; Ir(s) 0.66 1.54 0.03; Ir(s) 2.77 -0.28 0.15; Ir(s) 0.05 -3.62 -1.27; Ir(s) -1.41 -5.38 0.02; Ir(s) -2.07 -1.91 -1.31; Ir(s) -3.52 -3.68 0.01; Ir(s) -1.80 0.68 -0.59; Ir(s) 4.89 -1.99 0.08"}}, "run_times": ["a search for a fragment's poses with the learned potential PET-MAD (87 atoms): 736 s on 16 vCPUs (Intel Xeon).", "a search for a step's saddles with the learned potential PET-MAD (88 atoms): 497 s on 16 vCPUs (AMD EPYC).", "rev-vdW-DF2 search for a saddle and its ends in our DFT code, with the learned potential PET-MAD choosing the steps, 2 runs (88 atoms): 570 to 852 s each on 16 vCPUs (AMD EPYC).", "rev-vdW-DF2 relaxation of a slab in our DFT code (72 atoms): 37 s on 16 vCPUs (AMD EPYC).", "rev-vdW-DF2 single point on a slab in our DFT code, with a search for lower electronic states, 3 runs (72 to 88 atoms): 23 to 1,021 s each on 16 vCPUs (AMD EPYC, Intel Xeon).", "r²SCAN+rVV10 single point on a slab in our DFT code, with a search for lower electronic states, 2 runs (72 to 88 atoms): 120 to 241 s each on 16 vCPUs (AMD EPYC).", "optB88-vdW single point on a slab in our DFT code, with a search for lower electronic states, 2 runs (72 to 88 atoms): 48 to 189 s each on 16 vCPUs (AMD EPYC, Intel Xeon).", "RPBE single point on a slab in our DFT code, with a search for lower electronic states, 2 runs (72 to 88 atoms): 37 to 79 s each on 16 vCPUs (AMD EPYC, Intel Xeon).", "searches for saddles and their ends with a learned potential, and not DFT (88 atoms): 17 s on one shared H100.", "rev-vdW-DF2 force constants of an adsorbate by finite differences in our DFT code, 3 runs (88 atoms): 615 to 2,133 s each on 16 vCPUs (AMD EPYC, Intel Xeon)."]}